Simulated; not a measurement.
{"formula": "NaLi2AcBi2", "space_group": "P-3m1", "property": "effective masses", "method": {"name": "r²SCAN+rVV10 without spin–orbit coupling or phonons, as the bare bands' conductivity masses, averaged over each edge's carriers at 300 K", "program": "The DFT code and BoltzTraP2 26.3.1", "known_error": "In our tests on two lead chalcogenides, of whose gaps spin–orbit coupling takes much, masses without it were about four times the measured ones or more."}, "notes": ["A carrier's mass is the harmonic mean over directions.", "The distance to the next band is the least at one k-point, among the states within 0.1 eV of the edge.", "The remaining notes are on the crystal's structure and ground state.", "Without spin–orbit coupling, the gap in r²SCAN+rVV10 of a compound of Pb, Bi or Po can be far wider than the real one, as it is in PbTe and Bi₂Te₃.", "With spin–orbit coupling a gap in r²SCAN+rVV10 is usually too narrow, so it needn't be nearer the real one than the gap without."], "caution": "Some of these results are doubtful; see the notes after them.", "values": {"electron_mass_mₑ": 0.45, "electron_masses_by_direction_mₑ": {"in the ab plane": 0.34, "along c": 1.3}, "electron_density_of_states_mass_mₑ": 1.3, "effective_density_of_conduction_states_at_300_K_per_cm3": 3.9e+19, "conduction_bottom_at": "L", "distance_to_the_next_conduction_band_eV": 1.21, "hole_mass_mₑ": 0.3, "hole_masses_by_direction_mₑ": {"in the ab plane": 0.94, "along c": 0.12}, "hole_density_of_states_mass_mₑ": 0.52, "effective_density_of_valence_states_at_300_K_per_cm3": 9.5e+18, "valence_top_at": "Γ", "distance_to_the_next_valence_band_eV": 0.08}, "structure": {"cell": {"a": 4.863, "c": 7.909}, "sites": [["Na", "1a", 0, 0, 0], ["Li", "2d", "1/3", "2/3", 0.1479], ["Ac", "1b", 0, 0, 0.5], ["Bi", "2d", "1/3", "2/3", 0.7576]], "relaxed_in": "r²SCAN+rVV10", "starting_structure": "a calculated one from the Alexandria database"}, "ground_state": {"method": "r²SCAN+rVV10", "program": "dft", "energy_above_hull_meV_per_atom": 0, "magnetic_order": "none"}, "notes_on_the_results": {"notes": ["Spin–orbit coupling, which is left out, takes much of HSE06's gap, so the real masses may be far from these, and even several times lighter."]}, "run_times": {"this_property": ["r²SCAN+rVV10 single point with band energies (6 atoms, 196 k-points, bands at 54 k-points): 25 s on 4 vCPUs (Intel Xeon).", "r²SCAN+rVV10 single point with band energies, 5 runs (6 atoms, 196 k-points): from 13 s (bands at 252 k-points) to 18 s (bands at 320 k-points) on 16 vCPUs (Intel Xeon), summing to 75 s.", "BoltzTraP2, band interpolation and Boltzmann transport (6 atoms, 4 bands, 776 irreducible k-points): 46 s on 4 vCPUs (AMD EPYC).", "Together these used 25 vCPU-minutes."]}}